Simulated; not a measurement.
{"formula": "Li4Ag3SrF12", "space_group": "Im-3", "property": "magnetic ordering temperature, exchange couplings and magnons", "method": {"name": "r²SCAN fit to collinear orders' energies, with a classical Monte Carlo", "program": "The DFT code and UppASD 6.0.2", "known_error": "Our tests had too few crystals with such spins to give its error."}, "notes": ["These values belong to the calculated collinear order, which may well not be the real one, and another order would have others.", "The couplings are from the energies of collinear orders, with the relaxed crystal held. 12 runs were made, in cells of up to 40 atoms. The k-meshes have 27 to 64 points.", "The magnons are from linear spin-wave theory without anisotropy.", "The Curie–Weiss temperature is much rougher than an ordering temperature, and can have the wrong sign where couplings compete.", "A coupling's neighbours are the number of such pairs that an atom of its first site has, on average.", "With the same couplings, quantum spins S would have mean-field and Curie–Weiss temperatures (S + 1)/S times as large as these classical ones.", "The remaining notes are on the crystal's structure and ground state.", "r²SCAN can choose the wrong magnetic order, or give one to a crystal that really has none."], "caution": "The crystal's structure or ground state is in some doubt; see the notes after the results.", "values": {"curie_temperature_K": 8.7, "mean_field_temperature_K": 11, "curie_weiss_temperature_K": 11, "model_keeps_the_order": true, "magnon_bandwidth_meV": 8.4, "spin_wave_stiffness_meV_Å2": 27, "exchange_stiffness_pJ_per_m": 0.15, "mean_spins_with_what_they_induce_μB": {"Ag": 1.0}, "chief_couplings": [{"pair": "Ag–Ag", "distance_Å": 3.81, "neighbours": 4, "J_meV": 0.02}, {"pair": "Ag–Ag", "distance_Å": 5.38, "neighbours": 8, "J_meV": 0.32}, {"pair": "Ag–Ag", "distance_Å": 6.59, "neighbours": 8, "J_meV": 0.02}]}, "structure": {"cell": {"a": 7.614}, "sites": [["Li", "8c", 0.25, 0.25, 0.25], ["Ag", "6b", 0, 0.5, 0.5], ["Sr", "2a", 0, 0, 0], ["F", "24g", 0, 0.185, 0.2948]], "relaxed_in": "r²SCAN", "starting_structure": "a calculated one from the Alexandria database"}, "ground_state": {"method": "r²SCAN", "program": "dft", "energy_above_hull_meV_per_atom": 0, "magnetic_order": "ferromagnetic", "kind_of_order_is_decided_in_this_method": false}, "notes_on_the_results": {"notes": ["They are fitted to E = −Σ J e·e over pairs of unit vectors, so a positive J favours parallel spins. There are 6 couplings, out to 7.6 Å, which take in those of longer bonds. Of the couplings, 3 are too small to tell from none, and taken as none. The fit misses the energies by 0.01 meV per spin, where those energies span 1.9 meV per spin. Divalent silver is like divalent copper, for which KCuF₃ came out over four times too warm, and it has hardly been tested here.", "All of one atom's couplings add up to: Ag +2.81 meV.", "In the model this order is stable against every small turn, so no spiral, canting or other order lies lower.", "The remaining notes are on the crystal's structure and ground state.", "The magnetic order is undecided, since the lowest states are too close to rank with confidence.", "Without a U, the gap in r²SCAN of a compound with moments on an open d shell can be several times too narrow."]}, "run_times": {"this_property": ["r²SCAN single point, 8 runs (40 atoms, spin-polarised): from 15 s (3×3×3 k-mesh) to 30 s (30 k-points) on 16 vCPUs (Intel Xeon), summing to 3.4 min.", "r²SCAN single point, 4 runs (spin-polarised): from 10 s to 16 s (both of those: 20 atoms, 4×4×4 k-mesh) on 4 vCPUs (Intel Xeon), summing to 52 s.", "UppASD, classical Heisenberg Monte Carlo temperature scan with the model's ground state and spin waves (3 spins and 30 couplings per cell, supercells of some thousands of spins): 13 s on 16 vCPUs (Intel Xeon).", "Together these used 61 vCPU-minutes."]}}